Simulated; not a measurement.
{"formula": "Hf2Ni6Ga", "space_group": "P-3m1", "property": "Bader charges", "method": {"name": "r²SCAN, with Bader's analysis of the density", "program": "our DFT code", "known_error": "In our tests on over 100 crystals, our DFT code's and VASP's mean charges of an element differed by 0.01 e in the median, and by about 0.3 e at most, in perchlorates, where our DFT code's match a calculation with all the electrons."}, "notes": ["A Bader charge is not an oxidation state: in a salt it's usually smaller, and in an alloy it also counts how the atoms share the space.", "Our own script averages the atoms' charges, and gives any maximum of the density on a bond between two like atoms of a non-metal or metalloid to those atoms.", "Electrons between the atoms, as in an electride, count as an atom's unless the density has a maximum there.", "The values leave out spin–orbit coupling."], "values": {"mean_charges_e": {"Hf": 1.69, "Ni": -0.57, "Ga": 0.02}, "mean_basin_volumes_Å3": {"Hf": 13.3, "Ni": 13.1, "Ga": 12.7}}, "structure": {"cell": {"a": 5.028, "c": 5.378}, "sites": [["Hf", "2d", "1/3", "2/3", 0.1617], ["Ni", "6i", 0.1759, 0.8241, 0.6715], ["Ga", "1a", 0, 0, 0]], "relaxed_in": "r²SCAN", "starting_structure": "a calculated one from the Alexandria database"}, "ground_state": {"method": "r²SCAN", "program": "our DFT code", "energy_above_hull_meV_per_atom": 91, "magnetic_order": "none"}, "run_times": {"this_property": ["Our DFT code, r²SCAN single point with Bader charges (9 atoms, 900 k-points): 56 s on 4 vCPUs (Intel Xeon)."]}}